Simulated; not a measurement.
{"formula": "AgPdF6", "space_group": "P-1", "property": "shifts of the vibrations at Γ with pressure", "method": {"name": "harmonic modes at Γ, from force constants by displacements in r²SCAN, in cells with 2% less and more volume, with the shape and atoms relaxed, in the same magnetic order", "program": "The DFT code, with our own scripts for the modes and their slopes", "known_error": "We haven't tested a magnet's slopes against measurement, but in 14 insulators without moments, half of 62 measured slopes, all under 10 cm⁻¹ per GPa, were met within 0.4."}, "notes": ["A Grüneisen parameter is −d ln ν/d ln V, and a slope is that times the frequency over the bulk modulus, both at zero pressure and 0 K.", "In our tests, two codes' Grüneisen parameters differed by up to 0.15 for lines above 170 cm⁻¹, and mostly by up to 0.4 for those from 90 to 150, and none under 90 was compared. For a line near 90 cm⁻¹ that pressure softens fast, they were −5.9 and −4.4.", "Polar modes are taken at their transverse frequencies.", "The cell's angles change too, so the axes' changes needn't add up to the volume's.", "The remaining notes are on the crystal's structure and ground state.", "r²SCAN can choose the wrong magnetic order, or give one to a crystal that really has none."], "caution": "The crystal's structure or ground state is in some doubt; see the notes after the results.", "structure": {"cell": {"a": 4.973, "b": 5.037, "c": 10.033, "alpha": 77.1, "beta": 77.61, "gamma": 60.98}, "sites": [["Ag", "1a", 0, 0, 0], ["Ag", "1h", 0.5, 0.5, 0.5], ["Pd", "2i", 0.2019, 0.2856, 0.2497], ["F", "2i", 0.0768, 0.6717, 0.8687], ["F", "2i", 0.138, 0.437, 0.6328], ["F", "2i", 0.1579, 0.951, 0.3626], ["F", "2i", 0.2607, 0.6265, 0.1361], ["F", "2i", 0.4654, 0.9791, 0.8658], ["F", "2i", 0.4898, 0.2318, 0.3672]], "relaxed_in": "r²SCAN", "starting_structure": "a measured one from the Crystallography Open Database"}, "values": {"highest_mode_slope_cm-1_per_GPa": 6.1, "highest_mode_gruneisen_parameter": 0.35, "least_gruneisen_parameter_of_modes_from_50_cm-1": -0.8, "modes": [{"frequency_cm-1": 52, "symmetry": "Ag", "allowed_in": "Raman", "gruneisen_parameter": -0.8, "slope_cm-1_per_GPa": -1.2, "kinetic_energy_and_motion": "F 53%, Pd 47%"}, {"frequency_cm-1": 76, "symmetry": "Au", "allowed_in": "infrared", "gruneisen_parameter": 0.3, "slope_cm-1_per_GPa": 0.7, "kinetic_energy_and_motion": "F 54%, Ag 46%"}, {"frequency_cm-1": 76, "symmetry": "Ag", "allowed_in": "Raman", "gruneisen_parameter": 0.7, "slope_cm-1_per_GPa": 1.5, "kinetic_energy_and_motion": "F 53%, Pd 47%"}, {"frequency_cm-1": 82, "symmetry": "Au", "allowed_in": "infrared", "gruneisen_parameter": -0.2, "slope_cm-1_per_GPa": -0.4, "kinetic_energy_and_motion": "Ag 53%, F 47%"}, {"frequency_cm-1": 102, "symmetry": "Au", "allowed_in": "infrared", "gruneisen_parameter": 1.1, "slope_cm-1_per_GPa": 3.1, "kinetic_energy_and_motion": "Ag 58%, F 41%"}, {"frequency_cm-1": 111, "symmetry": "Ag", "allowed_in": "Raman", "gruneisen_parameter": 1.6, "slope_cm-1_per_GPa": 5.0, "kinetic_energy_and_motion": "F 88%"}, {"frequency_cm-1": 115, "symmetry": "Ag", "allowed_in": "Raman", "gruneisen_parameter": 1.7, "slope_cm-1_per_GPa": 5.6, "kinetic_energy_and_motion": "F 95%"}, {"frequency_cm-1": 126, "symmetry": "Au", "allowed_in": "infrared", "gruneisen_parameter": 1.0, "slope_cm-1_per_GPa": 3.7, "kinetic_energy_and_motion": "Ag 51%, F 42%"}, {"frequency_cm-1": 126, "symmetry": "Ag", "allowed_in": "Raman", "gruneisen_parameter": 1.0, "slope_cm-1_per_GPa": 3.6, "kinetic_energy_and_motion": "F 68%, Pd 32%"}, {"frequency_cm-1": 128, "symmetry": "Au", "allowed_in": "infrared", "gruneisen_parameter": 1.1, "slope_cm-1_per_GPa": 3.9, "kinetic_energy_and_motion": "F 48%, Ag 47%"}, {"frequency_cm-1": 155, "symmetry": "Au", "allowed_in": "infrared", "gruneisen_parameter": 0.3, "slope_cm-1_per_GPa": 1.3, "kinetic_energy_and_motion": "Ag 48%, F 46%"}, {"frequency_cm-1": 162, "symmetry": "Au", "allowed_in": "infrared", "gruneisen_parameter": 0.2, "slope_cm-1_per_GPa": 1.1, "kinetic_energy_and_motion": "Ag 47%, F 44%"}, {"frequency_cm-1": 164, "symmetry": "Au", "allowed_in": "infrared", "gruneisen_parameter": 0.3, "slope_cm-1_per_GPa": 1.5, "kinetic_energy_and_motion": "F 48%, Ag 45%"}, {"frequency_cm-1": 177, "symmetry": "Ag", "allowed_in": "Raman", "gruneisen_parameter": 1.43, "slope_cm-1_per_GPa": 7.2, "kinetic_energy_and_motion": "F 99%"}, {"frequency_cm-1": 185, "symmetry": "Au", "allowed_in": "infrared", "gruneisen_parameter": 0.7, "slope_cm-1_per_GPa": 3.7, "kinetic_energy_and_motion": "F 89%"}, {"frequency_cm-1": 210, "symmetry": "Ag", "allowed_in": "Raman", "gruneisen_parameter": 0.51, "slope_cm-1_per_GPa": 3.0, "kinetic_energy_and_motion": "F 98%"}, {"frequency_cm-1": 213, "symmetry": "Au", "allowed_in": "infrared", "gruneisen_parameter": 0.45, "slope_cm-1_per_GPa": 2.8, "kinetic_energy_and_motion": "F 90%"}, {"frequency_cm-1": 220, "symmetry": "Au", "allowed_in": "infrared", "gruneisen_parameter": 0.25, "slope_cm-1_per_GPa": 1.5, "kinetic_energy_and_motion": "F 88%"}, {"frequency_cm-1": 222, "symmetry": "Ag", "allowed_in": "Raman", "gruneisen_parameter": 0.58, "slope_cm-1_per_GPa": 3.7, "kinetic_energy_and_motion": "F 94%"}, {"frequency_cm-1": 240, "symmetry": "Ag", "allowed_in": "Raman", "gruneisen_parameter": 0.74, "slope_cm-1_per_GPa": 5.0, "kinetic_energy_and_motion": "F 95%"}, {"frequency_cm-1": 241, "symmetry": "Ag", "allowed_in": "Raman", "gruneisen_parameter": 0.86, "slope_cm-1_per_GPa": 5.9, "kinetic_energy_and_motion": "F 96%"}, {"frequency_cm-1": 249, "symmetry": "Au", "allowed_in": "infrared", "gruneisen_parameter": 0.84, "slope_cm-1_per_GPa": 6.0, "kinetic_energy_and_motion": "F 86%"}, {"frequency_cm-1": 253, "symmetry": "Ag", "allowed_in": "Raman", "gruneisen_parameter": 0.45, "slope_cm-1_per_GPa": 3.3, "kinetic_energy_and_motion": "F 94%"}, {"frequency_cm-1": 254, "symmetry": "Au", "allowed_in": "infrared", "gruneisen_parameter": 0.76, "slope_cm-1_per_GPa": 5.5, "kinetic_energy_and_motion": "F 75%"}, {"frequency_cm-1": 265, "symmetry": "Au", "allowed_in": "infrared", "gruneisen_parameter": 0.47, "slope_cm-1_per_GPa": 3.5, "kinetic_energy_and_motion": "F 70%, Pd 24%"}, {"frequency_cm-1": 266, "symmetry": "Ag", "allowed_in": "Raman", "gruneisen_parameter": 0.25, "slope_cm-1_per_GPa": 1.9, "kinetic_energy_and_motion": "F 81%, Pd 19%"}, {"frequency_cm-1": 305, "symmetry": "Ag", "allowed_in": "Raman", "gruneisen_parameter": 0.54, "slope_cm-1_per_GPa": 4.7, "kinetic_energy_and_motion": "F 92%"}, {"frequency_cm-1": 309, "symmetry": "Au", "allowed_in": "infrared", "gruneisen_parameter": 0.74, "slope_cm-1_per_GPa": 6.5, "kinetic_energy_and_motion": "F 80%, Ag 18%"}, {"frequency_cm-1": 312, "symmetry": "Ag", "allowed_in": "Raman", "gruneisen_parameter": 0.97, "slope_cm-1_per_GPa": 8.6, "kinetic_energy_and_motion": "F 95%"}, {"frequency_cm-1": 325, "symmetry": "Ag", "allowed_in": "Raman", "gruneisen_parameter": 0.68, "slope_cm-1_per_GPa": 6.3, "kinetic_energy_and_motion": "F 87%"}, {"frequency_cm-1": 347, "symmetry": "Au", "allowed_in": "infrared", "gruneisen_parameter": 0.9, "slope_cm-1_per_GPa": 8.8, "kinetic_energy_and_motion": "F 81%"}, {"frequency_cm-1": 362, "symmetry": "Au", "allowed_in": "infrared", "gruneisen_parameter": 0.72, "slope_cm-1_per_GPa": 7.4, "kinetic_energy_and_motion": "F 78%"}, {"frequency_cm-1": 367, "symmetry": "Au", "allowed_in": "infrared", "gruneisen_parameter": 0.77, "slope_cm-1_per_GPa": 8.1, "kinetic_energy_and_motion": "F 77%"}, {"frequency_cm-1": 492, "symmetry": "Ag", "allowed_in": "Raman", "gruneisen_parameter": 0.47, "slope_cm-1_per_GPa": 6.6, "kinetic_energy_and_motion": "F 87%; stretches Pd–F"}, {"frequency_cm-1": 508, "symmetry": "Ag", "allowed_in": "Raman", "gruneisen_parameter": 0.49, "slope_cm-1_per_GPa": 7.1, "kinetic_energy_and_motion": "F 92%; stretches Pd–F"}, {"frequency_cm-1": 525, "symmetry": "Ag", "allowed_in": "Raman", "gruneisen_parameter": 0.39, "slope_cm-1_per_GPa": 5.9, "kinetic_energy_and_motion": "F 97%; stretches Pd–F"}, {"frequency_cm-1": 526, "symmetry": "Au", "allowed_in": "infrared", "gruneisen_parameter": 0.4, "slope_cm-1_per_GPa": 6.0, "kinetic_energy_and_motion": "F 93%; stretches Pd–F"}, {"frequency_cm-1": 534, "symmetry": "Au", "allowed_in": "infrared", "gruneisen_parameter": 0.45, "slope_cm-1_per_GPa": 6.8, "kinetic_energy_and_motion": "F 93%; stretches Pd–F"}, {"frequency_cm-1": 543, "symmetry": "Au", "allowed_in": "infrared", "gruneisen_parameter": 0.35, "slope_cm-1_per_GPa": 5.4, "kinetic_energy_and_motion": "F 98%; stretches Pd–F"}, {"frequency_cm-1": 543, "symmetry": "Ag", "allowed_in": "Raman", "gruneisen_parameter": 0.37, "slope_cm-1_per_GPa": 5.7, "kinetic_energy_and_motion": "F 81%, Pd 19%; stretches Pd–F"}, {"frequency_cm-1": 559, "symmetry": "Au", "allowed_in": "infrared", "gruneisen_parameter": 0.41, "slope_cm-1_per_GPa": 6.4, "kinetic_energy_and_motion": "F 74%, Pd 26%; stretches Pd–F"}, {"frequency_cm-1": 585, "symmetry": "Au", "allowed_in": "infrared", "gruneisen_parameter": 0.25, "slope_cm-1_per_GPa": 4.2, "kinetic_energy_and_motion": "F 79%, Pd 21%; stretches Pd–F"}, {"frequency_cm-1": 586, "symmetry": "Ag", "allowed_in": "Raman", "gruneisen_parameter": 0.26, "slope_cm-1_per_GPa": 4.3, "kinetic_energy_and_motion": "F 79%, Pd 21%; stretches Pd–F"}, {"frequency_cm-1": 592, "symmetry": "Au", "allowed_in": "infrared", "gruneisen_parameter": 0.28, "slope_cm-1_per_GPa": 4.7, "kinetic_energy_and_motion": "F 78%, Pd 22%; stretches Pd–F"}, {"frequency_cm-1": 622, "symmetry": "Ag", "allowed_in": "Raman", "gruneisen_parameter": 0.35, "slope_cm-1_per_GPa": 6.1, "kinetic_energy_and_motion": "F 75%, Pd 25%; stretches Pd–F"}], "bulk_modulus_GPa": 35, "percent_change_of_axes_for_1_percent_of_volume": {"a": 0.41, "b": 0.45, "c": 0.09}}, "ground_state": {"method": "r²SCAN", "program": "dft", "energy_above_hull_meV_per_atom": 0, "magnetic_order": "ferromagnetic"}, "notes_on_the_results": {"notes": ["A separate calculation of its harmonic spectrum, by frozen waves, found no imaginary mode at its own wavevectors.", "The remaining notes are on the crystal's structure and ground state.", "Without a U, the gap in r²SCAN of a compound with moments on an open d shell can be several times too narrow."]}, "run_times": {"this_property": ["r²SCAN relaxation in a fixed cell, 11 runs (16 atoms, 192 k-points, spin-polarised): from 21 s (1 step) to 72 s (7 steps) on 16 vCPUs (AMD EPYC), summing to 8.8 min.", "r²SCAN finite-difference Γ-point phonons with their ground state, 4 runs (16 atoms, spin-polarised): from 9.3 min (192 k-points) to 1.8 h (720 k-points) on 16 vCPUs, summing to 3.4 h.", "Together these used 57 vCPU-hours."]}}